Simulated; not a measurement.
{"material": "amorphous SiO₂/largely crystalline HfO₂ with an oxide layer of 75% Be and 25% Ge", "family": "dipole layers between amorphous silica and largely crystalline hafnia", "design": {"dopant": "Be", "codopant": "Ge", "share": 25}, "added_cations_1e14_per_cm2": {"Be": 5.44, "Ge": 1.81}, "method": "Learned potentials made this structure. NEP89 quenched the two films, and PET-MAD relaxed them, and then, with every mass set to 25 u, melted the middle of the stack at 5000 K, held it at 3200 K for 4.5 ps, cooled it to 1400 K in 9 ps and then to 100 K, and relaxed it. r²SCAN at 500 eV (PAW, Γ point, dipole correction) then relaxed it for up to 12 steps, towards 0.12 eV/Å. Atoms tagged 0 stayed where the potentials put them, and those tagged 2 moved as one body. The undoped stacks' and crystalline oxides' values were calculated beforehand in the DFT code, with the same PAW files. A threshold shift is the vacuum step of a blank, which is the same stack with a layer of HfO₂, less this stack's.", "check_against_measurements": "This method missed its check: for six elements, differences between mean shifts were 0.32 V off, where 0.25 was allowed and predicting no change gives 0.44. That supports a large change's direction, and not its size. The other quantities are unchecked. No measured shift was compared for Be. No measured shift was compared for Ge.", "limits": "There is no silicon channel, gate metal or fixed charge, and the layer was put at the interface by hand. The potentials have no explicit long-range electrostatics. PET-MAD's energies favour large dipoles more than r²SCAN's do, so it probably exaggerates differences between layers. The slab's free faces can set its gap. The melt's height is fixed by an assumed volume for each oxide, which the added thickness mostly repeats.", "note": "This is one small glass. Its step scatters from glass to glass by 0.6 to 1.2 V, depending on the layer, so only the mean of many is a prediction. A state's shares are as the DFT code divides it among the atoms, and another division would give other shares.", "zero_of_the_shifts": "The blank only adds HfO₂ to HfO₂, which should shift nothing, yet its vacuum step lies 0.26 ± 0.05 V from that of the stack with no layer, for an unknown cause. So the zero of these shifts is unsure by about that much, and those from the blank were mostly more negative than the measured ones.", "threshold_shift_of_all_cells_V": {"mean": 0.095, "standard_error": 0.079, "cells": 124, "mean_from_the_stack_with_no_layer": 0.355}, "r2SCAN": {"vacuum_step_hafnia_less_silica_eV": -1.688, "slab_gap_eV": 4.065, "highest_filled_state_shares": {"O": 0.94, "Si": 0.05, "Hf": 0.0, "Be": 0.01, "Ge": 0.0}, "lowest_empty_state_shares": {"O": 0.39, "Si": 0.0, "Hf": 0.6, "Be": 0.0, "Ge": 0.0}, "threshold_shift_V": 0.633, "largest_force_left_eV_per_angstrom": 0.115, "dopants": {"Be": {"effective_coordination_number": 3.09, "oxygen_bond_angstrom": 1.568, "share_of_its_oxygens_on_Si": 0.72, "share_of_its_oxygens_on_Hf": 0.39}, "Ge": {"effective_coordination_number": 3.98, "oxygen_bond_angstrom": 1.743, "share_of_its_oxygens_on_Si": 0.25, "share_of_its_oxygens_on_Hf": 0.62}}, "Si_O_Si_bridges": 41, "oxygens_on_one_Si": 15, "O_O_bonds": 0}, "structure_from_the_learned_potentials": {"cell_angstrom": [10.5, 10.5, 28.0], "elements": "O Si O O O Si Si Si Si O O Si O O Si O O Si O O O Si O O O O O Si Si Si O O O O O Si O Si O Si O O O Si Si O O O Si Si O O Si O Si O O O O O O Si O O Si O O O O O O Si Hf O O Hf O Hf O Hf O O Hf O Hf O O O O O Hf Hf Hf O O Hf O O O Hf O Hf O Hf O O O O Hf Hf Hf Hf O Hf O O O Hf O O O O O Hf O Hf O O O O Hf O O O O Hf O O O O O Hf O O O Be O Be O Be Be Be O O Ge O O Be O O Ge O", "tags": "000101101000011110101101111000110100010111000001100111101000011001010111222211211122221111112221221122221111221112222112212122111112211121222211111111111111111111", "positions_angstrom": [[9.705, 2.914, 5.323], [5.353, 4.503, 6.734], [2.316, 9.972, 5.848], [6.338, 3.362, 10.253], [0.91, 6.389, 7.664], [8.088, 4.595, 13.579], [6.79, 9.787, 10.923], [0.956, 6.766, 6.064], [1.43, 7.784, 11.673], [6.154, 0.969, 7.929], [7.594, 1.298, 5.761], [10.492, 2.656, 8.473], [0.578, 3.699, 7.378], [7.633, 8.563, 10.25], [4.81, 1.211, 13.319], [1.668, 7.362, 10.125], [2.452, 10.261, 10.043], [9.18, 1.547, 6.1], [5.466, 10.114, 10.082], [6.654, 5.392, 6.354], [10.102, 3.075, 10.001], [2.397, 0.161, 11.62], [1.204, 1.643, 8.851], [9.458, 10.143, 12.788], [5.949, 8.326, 14.872], [4.109, 2.576, 13.933], [3.117, 8.664, 14.935], [7.882, 5.614, 7.36], [3.874, 9.891, 6.384], [2.011, 6.292, 8.849], [10.302, 7.62, 11.989], [6.392, 6.158, 10.118], [5.508, 2.968, 6.217], [2.276, 6.856, 12.681], [10.183, 0.298, 5.75], [0.75, 9.684, 6.313], [4.953, 0.424, 5.682], [7.656, 7.095, 9.648], [9.308, 1.839, 7.698], [4.772, 3.535, 9.636], [10.304, 10.435, 10.232], [6.124, 1.766, 12.587], [0.666, 5.363, 5.241], [6.073, 1.426, 6.364], [3.725, 6.947, 6.547], [9.153, 5.271, 6.515], [5.13, 4.514, 8.355], [2.044, 4.852, 9.464], [0.467, 2.77, 11.412], [10.303, 4.247, 6.057], [4.221, 5.457, 6.089], [1.264, 4.052, 11.823], [1.1, 0.093, 9.221], [7.847, 0.518, 10.867], [7.32, 4.774, 10.246], [3.804, 10.355, 7.948], [9.645, 1.974, 12.16], [2.442, 7.147, 5.611], [4.506, 8.368, 6.309], [0.769, 9.697, 7.946], [0.193, 8.203, 5.847], [7.068, 9.014, 13.879], [6.4, 9.386, 12.439], [7.91, 7.113, 8.01], [4.909, 0.551, 8.898], [1.712, 9.309, 12.2], [7.689, 4.542, 8.581], [4.322, 1.994, 9.361], [3.37, 6.848, 8.143], [3.954, 4.063, 10.885], [8.702, 6.009, 10.479], [9.367, 0.488, 11.402], [0.891, 6.543, 22.32], [0.882, 2.541, 20.752], [0.89, 5.066, 20.936], [4.388, 1.289, 22.333], [9.484, 6.793, 18.14], [2.575, 10.183, 17.209], [2.64, 5.392, 22.752], [0.692, 2.728, 18.636], [4.166, 6.354, 17.018], [6.435, 7.037, 17.593], [6.138, 3.952, 21.226], [6.14, 0.141, 22.759], [0.887, 1.286, 22.332], [7.886, 10.32, 20.938], [7.371, 4.258, 12.034], [5.322, 1.997, 16.589], [2.766, 8.855, 18.945], [2.726, 1.048, 15.797], [5.767, 6.412, 15.63], [4.462, 2.695, 18.52], [7.889, 6.542, 22.323], [4.385, 7.79, 20.745], [0.888, 10.321, 20.931], [8.973, 1.291, 14.292], [2.637, 2.583, 22.707], [7.884, 2.542, 20.747], [6.314, 1.07, 18.665], [7.955, 7.936, 18.543], [6.141, 7.832, 22.7], [7.888, 1.291, 22.331], [4.39, 10.317, 20.944], [2.638, 3.95, 21.231], [9.462, 3.792, 19.119], [3.822, 0.783, 18.554], [2.652, 3.532, 19.094], [7.053, 5.318, 14.614], [6.138, 9.204, 21.228], [9.638, 9.207, 21.217], [6.489, 0.323, 16.525], [2.268, 5.157, 16.947], [7.966, 9.47, 17.214], [4.389, 6.537, 22.328], [2.632, 7.835, 22.698], [9.631, 2.586, 22.709], [7.884, 7.792, 20.738], [0.684, 7.701, 18.603], [2.049, 6.295, 18.526], [9.64, 5.397, 22.75], [4.388, 5.066, 20.937], [8.029, 1.611, 16.686], [9.639, 7.837, 22.688], [4.462, 7.769, 18.406], [4.385, 2.538, 20.747], [2.637, 9.203, 21.223], [9.473, 1.334, 18.831], [1.19, 0.898, 17.988], [0.846, 3.812, 17.03], [5.899, 9.114, 19.164], [7.874, 2.52, 18.621], [9.64, 0.142, 22.748], [6.139, 5.391, 22.751], [7.52, 10.412, 14.668], [3.808, 0.445, 12.307], [9.823, 0.014, 17.385], [2.634, 0.14, 22.751], [6.153, 3.71, 19.05], [7.888, 5.069, 20.935], [0.891, 7.791, 20.734], [6.136, 2.583, 22.702], [9.637, 3.954, 21.232], [9.672, 9.142, 19.143], [8.454, 3.171, 14.253], [8.308, 8.045, 13.705], [4.519, 9.252, 15.182], [4.638, 9.365, 16.899], [5.149, 0.101, 19.093], [5.059, 0.214, 14.625], [6.471, 2.981, 11.792], [9.515, 6.243, 11.87], [9.474, 8.568, 12.924], [9.334, 5.442, 13.098], [3.674, 3.686, 16.693], [3.868, 2.305, 15.615], [0.834, 9.025, 17.078], [4.308, 6.13, 14.378], [2.462, 4.402, 10.863], [1.691, 6.22, 15.408], [10.26, 0.701, 15.531], [2.808, 7.038, 14.353], [1.486, 1.497, 11.671]]}, "structure_after_r2SCAN": {"cell_angstrom": [10.5, 10.5, 28.0], "elements": "O Si O O O Si Si Si Si O O Si O O Si O O Si O O O Si O O O O O Si Si Si O O O O O Si O Si O Si O O O Si Si O O O Si Si O O Si O Si O O O O O O Si O O Si O O O O O O Si Hf O O Hf O Hf O Hf O O Hf O Hf O O O O O Hf Hf Hf O O Hf O O O Hf O Hf O Hf O O O O Hf Hf Hf Hf O Hf O O O Hf O O O O O Hf O Hf O O O O Hf O O O O Hf O O O O O Hf O O O Be O Be O Be Be Be O O Ge O O Be O O Ge O", "tags": "000101101000011110101101111000110100010111000001100111101000011001010111222211211122221111112221221122221111221112222112212122111112211121222211111111111111111111", "positions_angstrom": [[9.705, 2.914, 5.323], [5.353, 4.503, 6.734], [2.316, 9.972, 5.848], [6.341, 3.366, 10.243], [0.91, 6.389, 7.664], [8.123, 4.644, 13.524], [6.806, 9.777, 10.859], [0.956, 6.766, 6.064], [1.415, 7.809, 11.575], [6.154, 0.969, 7.929], [7.594, 1.298, 5.761], [10.492, 2.656, 8.473], [0.578, 3.699, 7.378], [7.685, 8.572, 10.216], [4.822, 1.213, 13.202], [1.613, 7.437, 10.021], [2.452, 10.251, 10.013], [9.18, 1.547, 6.1], [5.47, 10.072, 10.037], [6.654, 5.392, 6.354], [10.12, 3.097, 9.996], [2.401, 0.151, 11.583], [1.204, 1.643, 8.851], [9.416, 10.125, 12.722], [5.905, 8.329, 14.766], [4.088, 2.592, 13.727], [3.095, 8.65, 14.662], [7.882, 5.614, 7.36], [3.874, 9.891, 6.384], [2.011, 6.292, 8.849], [10.306, 7.638, 11.936], [6.412, 6.172, 10.124], [5.508, 2.968, 6.217], [2.308, 6.814, 12.469], [10.183, 0.298, 5.75], [0.75, 9.684, 6.313], [4.953, 0.424, 5.682], [7.68, 7.095, 9.64], [9.308, 1.839, 7.698], [4.775, 3.534, 9.637], [10.299, 10.437, 10.203], [6.189, 1.762, 12.56], [0.666, 5.363, 5.241], [6.073, 1.426, 6.364], [3.725, 6.947, 6.547], [9.153, 5.271, 6.515], [5.13, 4.514, 8.355], [2.034, 4.884, 9.521], [0.486, 2.762, 11.401], [10.303, 4.247, 6.057], [4.221, 5.457, 6.089], [1.284, 4.028, 11.856], [1.099, 0.093, 9.208], [7.834, 0.534, 10.81], [7.33, 4.78, 10.24], [3.804, 10.355, 7.948], [9.649, 1.965, 12.115], [2.442, 7.147, 5.611], [4.506, 8.368, 6.309], [0.769, 9.697, 7.946], [0.193, 8.203, 5.847], [7.054, 8.986, 13.788], [6.383, 9.355, 12.355], [7.91, 7.113, 8.01], [4.909, 0.551, 8.898], [1.703, 9.31, 12.164], [7.689, 4.542, 8.581], [4.323, 1.986, 9.383], [3.37, 6.848, 8.143], [3.969, 4.071, 10.889], [8.733, 6.018, 10.446], [9.351, 0.486, 11.355], [0.771, 6.633, 22.078], [0.762, 2.631, 20.51], [0.77, 5.156, 20.694], [4.269, 1.379, 22.09], [9.379, 6.856, 17.929], [2.439, 10.268, 16.993], [2.52, 5.482, 22.51], [0.575, 2.804, 18.398], [4.063, 6.404, 16.828], [6.317, 7.064, 17.449], [6.018, 4.042, 20.984], [6.02, 0.231, 22.516], [0.767, 1.376, 22.089], [7.766, 10.409, 20.695], [7.41, 4.275, 11.984], [5.256, 2.071, 16.37], [2.63, 8.95, 18.726], [2.633, 1.139, 15.59], [5.712, 6.411, 15.496], [4.368, 2.769, 18.289], [7.769, 6.632, 22.08], [4.265, 7.88, 20.502], [0.769, 10.411, 20.688], [8.889, 1.324, 14.188], [2.517, 2.673, 22.464], [7.764, 2.632, 20.504], [6.178, 1.166, 18.48], [7.849, 7.978, 18.333], [6.021, 7.922, 22.458], [7.768, 1.38, 22.088], [4.27, 10.407, 20.701], [2.519, 4.04, 20.988], [9.342, 3.874, 18.87], [3.711, 0.863, 18.306], [2.538, 3.628, 18.844], [7.059, 5.353, 14.533], [6.018, 9.294, 20.986], [9.518, 9.297, 20.974], [6.353, 0.329, 16.335], [2.176, 5.204, 16.754], [7.844, 9.504, 17.017], [4.269, 6.627, 22.085], [2.512, 7.925, 22.455], [9.511, 2.676, 22.466], [7.764, 7.882, 20.495], [0.577, 7.781, 18.369], [1.95, 6.394, 18.301], [9.52, 5.487, 22.508], [4.268, 5.156, 20.695], [7.931, 1.61, 16.472], [9.519, 7.927, 22.445], [4.325, 7.834, 18.2], [4.265, 2.628, 20.505], [2.517, 9.293, 20.98], [9.35, 1.416, 18.625], [1.065, 0.963, 17.79], [0.741, 3.87, 16.789], [5.762, 9.209, 18.928], [7.762, 2.606, 18.384], [9.52, 0.232, 22.506], [6.019, 5.48, 22.508], [7.469, 10.399, 14.543], [3.851, 0.421, 12.19], [9.69, 0.076, 17.198], [2.514, 0.23, 22.509], [6.046, 3.812, 18.801], [7.768, 5.159, 20.692], [0.771, 7.881, 20.491], [6.016, 2.673, 22.459], [9.517, 4.044, 20.989], [9.562, 9.218, 18.912], [8.462, 3.223, 14.188], [8.296, 8.02, 13.637], [4.456, 9.244, 15.013], [4.494, 9.393, 16.696], [5.016, 0.184, 18.879], [5.012, 0.228, 14.519], [6.512, 2.988, 11.766], [9.553, 6.253, 11.811], [9.471, 8.566, 12.879], [9.372, 5.479, 13.053], [3.601, 3.764, 16.469], [3.791, 2.38, 15.405], [0.72, 9.091, 16.84], [4.311, 6.103, 14.192], [2.478, 4.432, 10.912], [1.654, 6.235, 15.182], [10.216, 0.751, 15.366], [2.813, 7.01, 14.143], [1.503, 1.489, 11.657]]}, "run_times": ["melt and quench of 2 cells with the learned potential PET-MAD, 64 runs (162 atoms): 2,275 to 5,627 s each on 4 vCPUs (AMD EPYC, Intel Xeon).", "r²SCAN relaxation, 128 runs (162 atoms): 109 to 960 s each on 16 vCPUs (AMD EPYC, Intel Xeon).", "HSE06 single point, 4 runs (162 atoms): 334 to 816 s each on 16 vCPUs (AMD EPYC, Intel Xeon)."]}